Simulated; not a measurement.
{"material": "amorphous SiO₂/largely crystalline HfO₂ with an oxide layer of 50% Sc and 50% Ta, at 10.9×10¹⁴ cations/cm²", "family": "thinner and thicker dipole layers between amorphous silica and largely crystalline hafnia", "design": {"dopant": "Ta", "codopant": "Sc", "share": 50, "cations": 12}, "added_cations_1e14_per_cm2": {"Sc": 5.44, "Ta": 5.44}, "method": "Learned potentials made this structure. NEP89 quenched the two films, and PET-MAD relaxed them, and then, with every mass set to 25 u, melted the middle of the stack at 5000 K, held it at 3200 K for 4.5 ps, cooled it to 1400 K in 9 ps and then to 100 K, and relaxed it. r²SCAN at 500 eV (PAW, Γ point, dipole correction) then relaxed it for up to 12 steps, towards 0.12 eV/Å. Atoms tagged 0 stayed where the potentials put them, and those tagged 2 moved as one body. The undoped stacks' and crystalline oxides' values were calculated beforehand in the DFT code, with the same PAW files. A threshold shift is the vacuum step of a blank, which is the same stack with a layer of HfO₂, less this stack's. The blank's layer has as many cations as this one. What HSE06 adds to the blank is taken from a blank with eight. No cell was tested for whether bonds still join the silica to the hafnia.", "check_against_measurements": "At this dose the method failed its check. With La, Al and Y, mean shifts from the blank were 0.37 V off, where predicting no shift gives 0.29, though the three came out in the measured order. From the stack with no layer, which wasn't the check's zero, they were 0.20 V off. The measured values were interpolated or scaled from other doses, and the other elements and quantities are unchecked at this one. Measured with Sc alone, in other stacks: −0.05 V for a whole film of its oxide, with fixed charge taken out (Adachi et al., ECS Transactions 11(4), 157, 2007). Measured with Ta alone, in other stacks: about +0.1 V from a cap of unknown dose (Sato et al., VLSI Symposium 2008).", "limits": "There is no silicon channel, gate metal or fixed charge, and the layer was put at the interface by hand. The potentials have no explicit long-range electrostatics. PET-MAD's energies favour large dipoles more than r²SCAN's do, so it probably exaggerates differences between layers. The slab's free faces can set its gap. The melt's height is fixed by an assumed volume for each oxide, which the added thickness mostly repeats.", "note": "This is one small glass. Its step scatters from glass to glass by 0.6 to 1.2 V, depending on the layer, so only the mean of many is a prediction. A state's shares are as the DFT code divides it among the atoms, and another division would give other shares.", "zero_of_the_shifts": "The blank only adds HfO₂ to HfO₂, which should shift nothing, yet its vacuum step lies 0.41 ± 0.05 V from that of the stack with no layer, for an unknown cause. So the zero of these shifts is unsure by about that much, and those from the blank were mostly more negative than the measured ones. This layer's mean shift is negative from the blank and positive from the stack with no layer, so the calculation doesn't show which way it moves a threshold.", "threshold_shift_of_all_cells_V": {"mean": -0.111, "standard_error": 0.075, "cells": 128, "mean_from_the_stack_with_no_layer": 0.299}, "r2SCAN": {"vacuum_step_hafnia_less_silica_eV": -1.566, "slab_gap_eV": 3.651, "highest_filled_state_shares": {"Si": 0.0, "O": 0.95, "Hf": 0.05, "Sc": 0.0, "Ta": 0.0}, "lowest_empty_state_shares": {"Si": 0.0, "O": 0.31, "Hf": 0.04, "Sc": 0.28, "Ta": 0.37}, "threshold_shift_V": -0.154, "largest_force_left_eV_per_angstrom": 0.436, "dopants": {"Sc": {"effective_coordination_number": 5.02, "oxygen_bond_angstrom": 2.093, "share_of_its_oxygens_on_Si": 0.35, "share_of_its_oxygens_on_Hf": 0.5}, "Ta": {"effective_coordination_number": 4.92, "oxygen_bond_angstrom": 1.936, "share_of_its_oxygens_on_Si": 0.24, "share_of_its_oxygens_on_Hf": 0.52}}, "Si_O_Si_bridges": 42, "oxygens_on_one_Si": 13, "O_O_bonds": 0}, "structure_from_the_learned_potentials": {"cell_angstrom": [10.5, 10.5, 31.0], "elements": "Si O O Si Si O O O O Si O O O Si O Si O Si O O O O Si O Si Si Si Si O O Si O O O Si Si Si Si O O O O Si O O O Si O O O O O O O O Si O O O O O O O O O Si O Si O Si O Si O O O Hf O O Hf O Hf Hf Hf O O Hf Hf O Hf O O O Hf O Hf O O O O O Hf Hf O O Hf O Hf O O O O O O Hf Hf O O Hf O O O O O Hf O Hf O O O Hf O Hf O O O Hf Hf O O Hf O O O O Sc O O Ta O Sc Ta O Sc O O O O Sc O O Ta O Ta O O O O O O Sc O Sc O O O O Ta O O Ta", "tags": "011110101110101011011100011100110011010010000101001111111101111000100001212211212121211222211211112122212211112111122122121122222212211212112121111111111111111111111111111111111111", "positions_angstrom": [[6.169, 8.598, 8.679], [0.186, 0.781, 12.264], [9.962, 3.129, 10.003], [9.119, 0.875, 11.738], [7.664, 6.115, 11.685], [3.147, 6.063, 6.92], [4.205, 6.77, 11.913], [7.966, 6.501, 6.176], [5.27, 8.092, 9.922], [9.507, 7.071, 15.137], [7.574, 0.033, 15.685], [3.481, 0.656, 8.339], [1.81, 2.005, 14.178], [1.668, 5.991, 7.61], [8.159, 7.449, 10.937], [1.436, 3.488, 6.31], [2.592, 10.381, 13.015], [1.674, 1.179, 12.756], [7.749, 8.847, 8.87], [0.128, 3.746, 15.464], [4.846, 1.484, 10.335], [2.653, 8.481, 10.67], [9.06, 3.06, 6.656], [9.16, 4.525, 7.301], [2.323, 1.757, 8.527], [9.41, 3.587, 11.462], [4.979, 5.34, 11.98], [1.37, 7.517, 10.376], [2.502, 4.258, 5.297], [5.231, 5.897, 5.52], [8.919, 7.906, 9.584], [8.798, 5.036, 11.318], [0.892, 1.212, 9.049], [1.892, 6.64, 9.09], [4.203, 8.231, 11.131], [9.622, 3.414, 14.205], [6.396, 6.218, 6.664], [4.242, 0.09, 13.096], [6.425, 4.864, 7.601], [9.197, 1.808, 7.69], [7.334, 6.411, 13.222], [5.918, 7.503, 7.519], [6.14, 3.351, 7.024], [2.119, 2.193, 6.975], [5.834, 2.175, 8.093], [2.962, 2.962, 9.398], [3.899, 4.96, 5.947], [4.725, 9.517, 11.959], [10.445, 3.09, 5.716], [4.702, 3.563, 6.275], [10.369, 6.162, 14.087], [2.38, 2.167, 11.679], [10.41, 3.611, 12.766], [8.437, 2.347, 11.9], [5.226, 4.808, 13.521], [3.707, 2.588, 10.794], [4.091, 4.03, 11.491], [9.098, 0.623, 10.13], [7.493, 2.953, 6.141], [2.221, 5.141, 13.871], [1.152, 6.588, 11.719], [10.464, 8.326, 10.032], [0.298, 10.303, 15.511], [9.209, 6.753, 8.507], [0.376, 6.528, 6.689], [5.028, 0.92, 8.758], [6.425, 3.946, 16.013], [9.854, 1.72, 9.172], [5.696, 10.062, 8.258], [9.309, 6.097, 7.059], [1.32, 4.409, 7.67], [1.344, 6.439, 13.336], [7.321, 10.08, 23.885], [7.376, 1.583, 18.249], [2.067, 2.345, 25.65], [5.571, 3.716, 24.175], [5.321, 3.618, 22.095], [1.423, 8.983, 18.188], [3.823, 6.3, 25.278], [2.257, 8.219, 21.823], [2.071, 3.715, 24.177], [7.192, 10.087, 21.56], [9.07, 8.966, 24.178], [8.719, 1.066, 20.876], [5.574, 5.154, 25.701], [7.187, 3.068, 21.439], [1.555, 6.264, 21.612], [7.319, 7.554, 23.694], [0.323, 6.301, 25.278], [0.318, 7.553, 23.693], [9.071, 7.596, 25.651], [5.489, 9.147, 22.072], [0.078, 7.349, 18.42], [5.572, 10.404, 25.7], [5.477, 5.494, 19.951], [4.908, 10.104, 14.455], [6.101, 8.616, 17.193], [9.118, 3.327, 22.089], [2.068, 7.594, 25.653], [0.47, 0.517, 19.783], [2.07, 8.965, 24.179], [7.322, 6.301, 25.277], [3.816, 7.553, 23.694], [3.503, 2.062, 19.505], [0.321, 1.052, 25.275], [0.321, 10.079, 23.887], [0.104, 1.95, 21.524], [3.701, 9.049, 16.52], [3.683, 9.872, 19.761], [10.094, 6.042, 21.705], [0.317, 2.303, 23.691], [6.457, 7.423, 20.482], [10.007, 1.881, 17.633], [8.903, 0.46, 18.837], [8.329, 6.766, 21.526], [9.071, 10.404, 25.701], [3.814, 2.303, 23.692], [7.27, 7.888, 18.671], [0.322, 4.83, 23.888], [2.072, 10.403, 25.702], [8.661, 3.956, 18.846], [5.568, 2.346, 25.646], [2.015, 1.348, 21.781], [4.072, 8.158, 20.967], [2.074, 5.153, 25.703], [3.821, 1.052, 25.276], [9.068, 2.346, 25.647], [3.821, 4.829, 23.888], [5.568, 7.596, 25.649], [9.071, 3.717, 24.175], [6.085, 3.327, 19.654], [7.322, 1.052, 25.274], [3.82, 10.079, 23.888], [2.216, 4.096, 21.999], [6.619, 5.919, 18.299], [5.57, 8.967, 24.177], [3.479, 2.63, 21.566], [7.316, 2.305, 23.691], [6.037, 1.272, 21.265], [0.778, 1.748, 15.957], [9.072, 5.154, 25.701], [8.716, 8.818, 21.974], [7.322, 4.832, 23.885], [3.913, 6.147, 21.111], [5.568, 10.303, 16.19], [7.002, 9.895, 19.57], [7.184, 5.122, 21.128], [2.108, 0.022, 18.948], [4.926, 1.534, 17.294], [6.961, 3.746, 17.866], [8.973, 10.323, 14.587], [4.487, 1.712, 13.032], [1.762, 4.996, 15.958], [4.298, 4.426, 18.311], [9.528, 1.791, 14.607], [2.261, 0.953, 17.297], [8.339, 10.421, 12.771], [1.787, 8.619, 15.786], [9.075, 8.456, 14.434], [4.415, 7.293, 18.938], [6.768, 5.359, 14.843], [2.673, 6.692, 16.584], [4.427, 7.386, 17.036], [9.049, 9.068, 18.184], [1.676, 3.348, 17.404], [6.296, 5.459, 11.069], [8.214, 4.119, 14.19], [1.867, 7.792, 14.044], [0.566, 3.28, 20.097], [5.661, 1.187, 19.272], [0.235, 5.414, 17.688], [3.576, 3.388, 13.733], [0.066, 7.532, 16.31], [1.367, 6.646, 19.749], [3.45, 3.579, 15.754], [8.235, 6.332, 15.795], [3.598, 2.898, 17.587], [8.936, 6.991, 19.555], [5.414, 6.481, 15.694], [10.409, 3.695, 18.438]]}, "structure_after_r2SCAN": {"cell_angstrom": [10.5, 10.5, 31.0], "elements": "Si O O Si Si O O O O Si O O O Si O Si O Si O O O O Si O Si Si Si Si O O Si O O O Si Si Si Si O O O O Si O O O Si O O O O O O O O Si O O O O O O O O O Si O Si O Si O Si O O O Hf O O Hf O Hf Hf Hf O O Hf Hf O Hf O O O Hf O Hf O O O O O Hf Hf O O Hf O Hf O O O O O O Hf Hf O O Hf O O O O O Hf O Hf O O O Hf O Hf O O O Hf Hf O O Hf O O O O Sc O O Ta O Sc Ta O Sc O O O O Sc O O Ta O Ta O O O O O O Sc O Sc O O O O Ta O O Ta", "tags": "011110101110101011011100011100110011010010000101001111111101111000100001212211212121211222211211112122212211112111122122121122222212211212112121111111111111111111111111111111111111", "positions_angstrom": [[6.169, 8.598, 8.679], [0.053, 0.656, 12.375], [9.927, 3.115, 10.016], [9.032, 0.829, 11.698], [7.58, 6.061, 11.625], [3.147, 6.063, 6.92], [4.169, 6.741, 11.874], [7.966, 6.501, 6.176], [5.258, 8.098, 9.922], [9.483, 7.03, 15.078], [7.612, -0.204, 15.55], [3.481, 0.656, 8.339], [1.728, 1.997, 14.15], [1.668, 5.991, 7.61], [8.097, 7.394, 10.897], [1.436, 3.488, 6.31], [2.538, 10.376, 13.034], [1.571, 1.144, 12.745], [7.749, 8.847, 8.87], [-0.011, 3.656, 15.518], [4.87, 1.41, 10.328], [2.615, 8.464, 10.685], [9.06, 3.06, 6.656], [9.16, 4.525, 7.301], [2.323, 1.757, 8.527], [9.355, 3.547, 11.469], [4.894, 5.285, 11.913], [1.342, 7.494, 10.374], [2.502, 4.258, 5.297], [5.231, 5.897, 5.52], [8.897, 7.892, 9.584], [8.74, 4.991, 11.329], [0.892, 1.212, 9.049], [1.892, 6.64, 9.09], [4.17, 8.205, 11.112], [9.52, 3.341, 14.218], [6.396, 6.218, 6.664], [4.167, 0.144, 12.99], [6.425, 4.864, 7.601], [9.197, 1.808, 7.69], [7.248, 6.369, 13.161], [5.918, 7.503, 7.519], [6.14, 3.351, 7.024], [2.119, 2.193, 6.975], [5.834, 2.175, 8.093], [3.007, 2.887, 9.457], [3.899, 4.96, 5.947], [4.676, 9.474, 11.983], [10.445, 3.09, 5.716], [4.702, 3.563, 6.275], [10.376, 6.044, 14.118], [2.159, 2.048, 11.554], [10.328, 3.548, 12.791], [8.37, 2.305, 11.873], [5.164, 4.785, 13.463], [3.682, 2.437, 10.923], [3.941, 4.008, 11.503], [9.098, 0.598, 10.1], [7.493, 2.953, 6.141], [2.179, 5.092, 13.838], [1.101, 6.524, 11.686], [10.433, 8.306, 10.064], [0.301, 10.215, 15.386], [9.209, 6.753, 8.507], [0.376, 6.528, 6.689], [5.028, 0.92, 8.758], [6.183, 3.89, 15.822], [9.854, 1.72, 9.172], [5.696, 10.062, 8.258], [9.309, 6.097, 7.059], [1.32, 4.409, 7.67], [1.3, 6.383, 13.296], [7.201, 9.677, 23.753], [7.144, 1.17, 17.948], [1.947, 1.941, 25.518], [5.451, 3.313, 24.043], [5.188, 3.326, 21.956], [1.354, 8.947, 18.328], [3.703, 5.896, 25.146], [2.142, 8.008, 21.762], [1.95, 3.311, 24.045], [7.079, 9.869, 21.498], [8.95, 8.563, 24.046], [8.454, 0.962, 20.732], [5.453, 4.751, 25.569], [7.061, 2.778, 21.291], [1.427, 6.079, 21.514], [7.199, 7.151, 23.561], [0.203, 5.898, 25.146], [0.198, 7.15, 23.561], [8.95, 7.192, 25.519], [5.402, 8.835, 21.953], [0.018, 7.32, 18.338], [5.452, 10.001, 25.568], [5.362, 5.266, 19.78], [4.911, 10.459, 14.382], [6.002, 8.583, 17.178], [8.987, 3.063, 21.978], [1.948, 7.191, 25.521], [0.137, 0.396, 19.661], [1.95, 8.562, 24.047], [7.202, 5.898, 25.145], [3.695, 7.15, 23.562], [3.475, 1.825, 19.407], [0.201, 0.648, 25.143], [0.2, 9.676, 23.755], [-0.015, 1.808, 21.28], [3.678, 9.014, 16.343], [3.677, 9.715, 19.699], [9.98, 5.74, 21.559], [0.197, 1.9, 23.559], [6.342, 7.137, 20.344], [9.834, 1.714, 17.481], [8.753, 0.238, 18.681], [8.214, 6.466, 21.344], [8.95, 10.001, 25.569], [3.694, 1.9, 23.56], [7.17, 7.655, 18.554], [0.202, 4.427, 23.756], [1.951, 10.0, 25.57], [8.374, 3.889, 18.198], [5.448, 1.943, 25.514], [1.933, 0.868, 21.215], [3.956, 7.919, 20.829], [1.953, 4.75, 25.57], [3.701, 0.649, 25.144], [8.948, 1.943, 25.515], [3.701, 4.426, 23.756], [5.448, 7.192, 25.517], [8.951, 3.314, 24.043], [6.065, 2.964, 19.493], [7.201, 0.649, 25.142], [3.7, 9.676, 23.756], [2.015, 3.467, 21.875], [6.346, 5.829, 18.1], [5.45, 8.564, 24.045], [3.489, 2.207, 21.472], [7.196, 1.902, 23.558], [5.764, 0.979, 21.172], [0.692, 1.622, 15.929], [8.952, 4.751, 25.569], [8.571, 8.52, 21.85], [7.202, 4.428, 23.753], [3.755, 5.889, 20.96], [5.622, 10.28, 16.112], [6.93, 9.638, 19.527], [7.081, 4.812, 20.932], [2.027, 0.017, 19.145], [4.831, 1.497, 17.146], [6.667, 3.213, 17.564], [8.984, 10.211, 14.411], [4.295, 1.78, 12.686], [1.648, 4.963, 15.942], [4.164, 4.204, 18.327], [9.428, 1.717, 14.587], [2.142, 0.882, 17.389], [8.2, 10.351, 12.66], [1.76, 8.598, 15.689], [9.158, 8.352, 14.212], [4.241, 7.177, 18.847], [6.691, 5.355, 14.784], [2.608, 6.651, 16.507], [4.364, 7.355, 16.949], [8.964, 8.877, 18.064], [1.53, 3.246, 17.342], [6.224, 5.38, 11.009], [8.139, 4.092, 14.195], [1.822, 7.748, 13.966], [0.155, 3.182, 19.841], [5.478, 0.847, 19.175], [0.201, 5.377, 17.58], [3.478, 3.461, 13.731], [0.034, 7.528, 16.243], [1.242, 6.543, 19.704], [3.332, 3.539, 15.728], [8.169, 6.361, 15.735], [3.418, 2.741, 17.51], [8.844, 6.781, 19.412], [5.34, 6.513, 15.566], [10.151, 3.635, 18.126]]}, "run_times": ["melt and quench of 2 cells with the learned potential PET-MAD, 64 runs (180 atoms): 2,666 to 7,675 s each on 4 vCPUs (AMD EPYC, Intel Xeon).", "r²SCAN relaxation, 128 runs (180 atoms): 144 to 955 s each on 16 vCPUs (AMD EPYC, Intel Xeon).", "HSE06 single point, 4 runs (180 atoms): 532 to 933 s each on 16 vCPUs (AMD EPYC)."]}